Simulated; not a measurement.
{"formula": "Mg2VN3", "space_group": "Cmc2_1", "property": "phonon spectrum", "method": {"name": "harmonic phonons by finite displacements in r²SCAN", "program": "The DFT code for the forces and phonopy 4.13 for the interpolation, with our own scripts for the force constants and sums", "known_error": "In our tests of r²SCAN on insulators without moments, the highest optical frequency at Γ, without any longitudinal shift, was typically 1.3% from the measured one (91 crystals) and the entropy at 298 K 1.2% (62), with nine in ten within about 6 and 4%, but one soft polar mode was 30% too low."}, "notes": ["The force constants are from frozen waves at 6 distinct wavevectors, on a superlattice that is at least 10 Å across.", "The LO–TO splitting is from Born charges and ε∞ found by perturbation theory with r²SCAN.", "The optical frequencies at Γ are without the shift of the longitudinal modes.", "The sums over the modes are given whether or not the crystal survives to each temperature, and leave out anharmonicity and thermal expansion.", "An instability between the calculated wavevectors could be missed, as could a weak one to a uniform strain.", "The Debye temperature is that of a Debye spectrum with the same mean frequency, and can lie far from the usual one, which rests on the sound waves.", "The dispersion's lines are in the reciprocal axes of the conventional cell, and run from Γ up to the wave that doubles the primitive cell. A point with * is interpolated, which is least sure for the lowest branches, and can make a real mode imaginary. At ζ = 0 the longitudinal modes have their shift for that direction.", "Wavevectors q are in the reciprocal axes of the conventional cell.", "The remaining notes are on the crystal's structure and ground state.", "The gap in r²SCAN is typically 20 to 30% too narrow, by our tests."], "structure": {"cell": {"a": 9.849, "b": 5.788, "c": 5.05}, "sites": [["Mg", "8b", 0.1648, 0.1661, 0], ["V", "4a", 0, 0.3361, 0.4943], ["N", "4a", 0, 0.3641, 0.1296], ["N", "8b", 0.1484, 0.1839, 0.5824]], "relaxed_in": "r²SCAN", "starting_structure": "a calculated one from the Materials Project"}, "values": {"has_imaginary_modes": false, "highest_frequency_cm-1": 928, "optical_frequencies_at_gamma_cm-1": [202, 205, 261, 262, 274, 276, 285, 295, 333, 339, 351, 356, 369, 382, 388, 428, 437, 442, 465, 471, 499, 525, 543, 549, 565, 584, 627, 651, 690, 767, 767, 855, 871], "highest_longitudinal_frequency_at_gamma_cm-1": 928, "frequencies_at_zone_boundary_cm-1": {"q = (0, 0, 1/2)": [109, 109, 143, 143, 158, 158, 186, 186, 249, 249, 328, 328, 335, 335, 384, 384, 399, 399, 418, 418, 477, 477, 500, 500, 534, 534, 556, 556, 640, 640, 753, 753, 767, 767, 870, 870], "q = (1, 0, 0)": [121, 139, 147, 175, 207, 218, 236, 255, 278, 290, 292, 320, 321, 324, 341, 342, 384, 395, 414, 446, 469, 486, 488, 495, 531, 537, 547, 584, 606, 630, 641, 716, 753, 857, 900, 903], "q = (1/2, 1/2, 0)": [133, 153, 164, 168, 182, 229, 232, 258, 271, 276, 290, 305, 317, 327, 351, 356, 378, 392, 423, 454, 479, 485, 486, 499, 522, 537, 551, 551, 597, 634, 643, 737, 822, 841, 862, 894], "q = (1, 0, 1/2)": [144, 144, 161, 161, 203, 203, 217, 217, 226, 226, 253, 253, 316, 316, 359, 359, 411, 411, 446, 446, 464, 464, 499, 499, 533, 533, 551, 551, 638, 638, 714, 714, 831, 831, 879, 879], "q = (1/2, 1/2, 1/2)": [147, 147, 149, 149, 204, 204, 214, 214, 234, 234, 263, 263, 311, 311, 361, 361, 406, 406, 443, 443, 467, 467, 492, 492, 539, 539, 557, 557, 632, 632, 745, 745, 800, 800, 877, 877]}, "dispersion_cm-1": {"(ζ, 0, 0)": {"ζ = 0": [0, 0, 0, 202, 205, 261, 262, 274, 276, 285, 295, 339, 340, 351, 356, 377, 382, 388, 428, 442, 457, 471, 477, 499, 525, 549, 558, 565, 584, 627, 651, 690, 767, 855, 871, 928], "ζ = 1/2*": [76, 83, 141, 202, 218, 237, 241, 248, 252, 283, 306, 311, 325, 347, 355, 364, 388, 390, 427, 436, 465, 483, 485, 497, 528, 544, 546, 580, 594, 629, 646, 698, 765, 856, 881, 920], "ζ = 1": [121, 139, 147, 175, 207, 218, 236, 255, 278, 290, 292, 320, 321, 324, 341, 342, 384, 395, 414, 446, 469, 486, 488, 495, 531, 537, 547, 584, 606, 630, 641, 716, 753, 857, 900, 903]}, "(0, ζ, 0)": {"ζ = 0": [0, 0, 0, 202, 205, 261, 262, 274, 276, 287, 296, 333, 339, 356, 362, 369, 382, 403, 428, 437, 442, 465, 471, 500, 525, 543, 555, 565, 584, 627, 652, 767, 767, 838, 871, 886], "ζ = 1/2*": [106, 140, 146, 200, 202, 205, 230, 247, 269, 297, 305, 311, 321, 328, 341, 360, 379, 386, 419, 451, 471, 484, 493, 496, 522, 533, 551, 559, 597, 633, 644, 750, 806, 846, 862, 894], "ζ = 1": [121, 139, 147, 175, 207, 218, 236, 255, 278, 290, 292, 320, 321, 324, 341, 342, 384, 395, 414, 446, 469, 486, 488, 495, 531, 537, 547, 584, 606, 630, 641, 716, 753, 857, 900, 903]}, "(0, 0, ζ)": {"ζ = 0": [0, 0, 0, 202, 205, 261, 262, 276, 285, 291, 295, 333, 339, 351, 360, 369, 386, 388, 428, 437, 465, 471, 479, 499, 525, 543, 549, 565, 592, 651, 690, 767, 767, 796, 855, 886], "ζ = 1/4*": [79, 80, 113, 167, 188, 188, 211, 239, 244, 293, 301, 340, 355, 362, 370, 371, 389, 392, 421, 424, 475, 485, 486, 487, 528, 540, 551, 562, 612, 652, 713, 767, 767, 784, 859, 882], "ζ = 1/2": [109, 109, 143, 143, 158, 158, 186, 186, 249, 249, 328, 328, 335, 335, 384, 384, 399, 399, 418, 418, 477, 477, 500, 500, 534, 534, 556, 556, 640, 640, 753, 753, 767, 767, 870, 870]}}, "density_of_states": {"bin_width_cm-1": 50, "percent_of_modes": [0, 1, 5, 7, 10, 9, 7, 9, 6, 12, 7, 6, 5, 1, 3, 3, 2, 6, 0]}, "mean_frequency_cm-1": 436, "mean_frequency_by_element_cm-1": {"Mg": 312, "V": 380, "N": 539}, "debye_temperature_of_the_mean_frequency_K": 837, "widest_gap_cm-1": 18, "branch_groups": [{"branches": 24, "range_cm-1": [0, 501], "kinetic_energy_percent": {"Mg": 47, "N": 34, "V": 19}}, {"branches": 12, "range_cm-1": [519, 928], "kinetic_energy_percent": {"N": 82, "V": 13}}], "zero_point_energy_meV_per_atom": 81.2, "vibrational_free_energy_meV_per_atom": {"50 K": 81, "100 K": 80, "200 K": 75, "298 K": 63, "600 K": -6, "1000 K": -151}, "vibrational_entropy_J_per_K_mol_atoms": {"50 K": 0.5, "100 K": 2.5, "200 K": 8.5, "298 K": 14.5, "600 K": 28.7, "1000 K": 40.6}, "isochoric_heat_capacity_J_per_K_mol_atoms": {"50 K": 1.3, "100 K": 5.2, "200 K": 12.7, "298 K": 17.3, "600 K": 22.4, "1000 K": 24.0}, "isochoric_specific_heat_at_298_K_J_per_g_K": 0.732, "mean_on_site_force_constant_N_per_m": {"Mg": 160, "V": 587, "N": 276}, "rms_displacement_along_one_axis_at_298_K_Å": {"Mg": 0.082, "V": 0.062, "N": 0.078}, "rms_displacement_along_one_axis_at_0_K_Å": {"Mg": 0.052, "V": 0.036, "N": 0.054}, "rms_displacement_by_axis_at_298_K_Å": {"Mg": {"a": 0.075, "b": 0.074, "c": 0.095}, "V": {"a": 0.059, "b": 0.056, "c": 0.069}, "N": {"a": 0.074, "b": 0.072, "c": 0.087}}}, "ground_state": {"method": "r²SCAN", "program": "dft", "energy_above_hull_meV_per_atom": 0, "magnetic_order": "none"}, "notes_on_the_results": {"notes": ["The zone's boundary is listed only where a wave doubles the cell. The softest mode there has 62% of its kinetic energy on Mg and 35% on N. Mg moves furthest."]}, "run_times": {"this_property": ["r²SCAN single point (12 atoms, 192 k-points): 24 s on 4 vCPUs (AMD EPYC).", "r²SCAN single point, 89 runs: from 8 s (12 atoms, 192 k-points) to 23 s (24 atoms, 96 k-points) on 16 vCPUs (AMD EPYC), summing to 22 min.", "r²SCAN DFPT permittivity and Born charges with their ground state (12 atoms, 96 k-points, further k-points of its own for the field's response): 7 s on 16 vCPUs (AMD EPYC).", "phonopy, phonon spectrum and thermal properties from given force constants (12 atoms): 4 s on 4 vCPUs (AMD EPYC).", "phonopy, phonon density of states from given force constants (12 atoms): 3 s on 4 vCPUs (AMD EPYC).", "phonopy, phonon dispersion from given force constants (12 atoms): 3 s on 4 vCPUs (AMD EPYC).", "Together these used 5.9 vCPU-hours."]}}